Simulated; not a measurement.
{"formula": "K3Sb7O9S3", "space_group": "P6_3", "property": "relaxed structure and formation energy", "method": {"name": "r²SCAN", "program": "our DFT code", "known_error": "On oxides and halides in our tests, it missed measured formation enthalpies by 0.07 eV per atom and volumes by 1% on average. Its competing phases and elements may have used any of our builds. Put on one zero, their energies agreed within 0.13 meV per atom in nine of ten, but about one magnetic run in fifty ended in another state."}, "notes": ["A learned potential took the relaxation's first steps, and DFT finished it. No distortion of lower symmetry was looked for, except any that an order of spins or orbitals brings, so the crystal may be unstable against one.", "The values with spin–orbit coupling rest on a further run, with no atom moved. All the others leave it out. In our tests on six compounds, our DFT code and VASP differed by 0.01 eV per atom on average in the coupling's effect on the formation energy.", "The hull is built from a list of measured and predicted phases of these elements, in the same method. Most of those were relaxed by a learned potential and then loosely by DFT, which in a few left the potential's cell as it was.", "A label such as Sb1 counts that element's sites, in the structure's order.", "Our list of phases has no other structure of this formula, so none was compared.", "The gap in r²SCAN is typically 20 to 30% too narrow, by our tests."], "structure": {"cell": {"a": 14.455, "c": 5.636}, "sites": [["K", "6c", 0.1046, 0.2934, 0], ["Sb", "2b", "1/3", "2/3", 0.8864], ["Sb", "6c", 0.0184, 0.4012, 0.5047], ["Sb", "6c", 0.1625, 0.7182, 0.4957], ["O", "6c", 0.0604, 0.7048, 0.7516], ["O", "6c", 0.0622, 0.7113, 0.2496], ["O", "6c", 0.1249, 0.35, 0.512], ["S", "6c", 0.1659, 0.5343, 0.0634]], "relaxed_in": "r²SCAN", "before_relaxation": {"source": "a calculated one from the Materials Project", "space_group": "P6_3", "cell": {"a": 14.601, "c": 5.721}, "sites": [["K", "6c", 0.1033, 0.2951, 0], ["Sb", "2b", "1/3", "2/3", 0.894], ["Sb", "6c", 0.0146, 0.4004, 0.5043], ["Sb", "6c", 0.1659, 0.7201, 0.4938], ["O", "6c", 0.0632, 0.7054, 0.7504], ["O", "6c", 0.0644, 0.7129, 0.2496], ["O", "6c", 0.1229, 0.3502, 0.5128], ["S", "6c", 0.1646, 0.5377, 0.0706]]}}, "values": {"formation_energy_eV_per_atom": -1.34, "energy_above_hull_meV_per_atom": 3, "cohesive_energy_eV_per_atom": 3.83, "band_gap_eV": 2.11, "gap_is_direct": false, "least_direct_gap_eV": 2.25, "density_g_per_cm3": 3.94, "volume_Å3_per_atom": 23.18, "magnetic_order": "none", "formation_energy_with_spin_orbit_eV_per_atom": -1.33, "band_gap_with_spin_orbit_eV": 2.06, "least_direct_gap_with_spin_orbit_eV": 2.2, "dimensions_of_bonding": 3, "is_polar": true, "nearest_neighbours_Å": {"Sb–O": 1.97, "Sb–S": 2.43, "K–O": 2.75}, "neighbours": {"K": "6 O at 2.75 to 2.97 Å and 1 S at 3.15 Å", "Sb1": "3 S at 2.43 Å [SbS₃ trigonal pyramid]", "Sb2": "3 O (1 at 1.98, 1 at 2.00 and 1 at 2.02 Å) and 2 S at 3.21 and 3.25 Å [SbO₃ trigonal pyramid; 1 more S at 3.75 Å]", "Sb3": "3 O (1 at 1.97, 1 at 1.98 and 1 at 2.00 Å) [SbO₃ trigonal pyramid]", "O1, O2 and O3": "2 Sb at 1.97 to 2.02 Å (125 to 135° apart) and 2 K at 2.75 to 2.97 Å", "S": "3 Sb (1 at 2.43, 1 at 3.21 and 1 at 3.25 Å) and 1 K at 3.15 Å"}, "shortest_distances_of_other_pairs_Å": {"Sb–Sb": 3.54, "K–Sb": 3.68}, "lowest_mixture_of_other_formulas": [{"formula": "KSb5O8", "space_group": "P-1", "share_of_atoms": 0.597, "formation_energy_eV_per_atom": -1.494, "structure_is_by_analogy": true}, {"formula": "KSbS2", "space_group": "C2/c", "share_of_atoms": 0.239, "formation_energy_eV_per_atom": -0.871, "structure_is_from": "the Materials Project"}, {"formula": "K2SO4", "space_group": "Pnma", "share_of_atoms": 0.119, "formation_energy_eV_per_atom": -2.047, "structure_is_from": "the Materials Project"}, {"formula": "Sb", "share_of_atoms": 0.045}], "energy_above_that_mixture_meV_per_atom": 3}, "measured": ["Measured: optical gap 2.25 eV (cetineite, single crystal, 298 K, photoconductivity onset).", "Measured: optical gap 2.29 eV (cetineite, single crystal, 298 K, optical absorption threshold)."], "notes_on_the_results": {"notes": ["Through its 3 S, Sb1 shares corners with 6 Sb (Sb–S–Sb 112 to 153°). Through its 3 O and 2 S, Sb2 shares corners with 7 Sb (Sb–O/S–Sb 82 to 153°). Through its 3 O, Sb3 shares corners with 3 Sb (Sb–O–Sb 125 to 135°). That count leaves out K.", "The formation energy is relative to bcc K, rhombohedral Sb, O₂ molecules and orthorhombic S₈.", "The relaxed crystal is itself among the listed phases, one from the Materials Project, and the Materials Project or the COD lists a sample in its space group.", "No moments survive from a start with parallel spins.", "The band gap is indirect, from a point near k = (0, 0, 0.37) to a point near k = (0, 0, 0.14). At their nearest, the two edges' k-points lie 0.26 Å⁻¹ apart. The least direct gap lies at a point near k = (0, 0, 0.21). Here k is in the reciprocal axes of the conventional cell."]}, "run_times": {"relaxation_and_ground_state": ["The learned potential PET-MAD, first guess at the structure, which DFT may not use (44 atoms): 18 s on 4 vCPUs (AMD EPYC).", "Our DFT code, r²SCAN single point, 2 runs (44 atoms): 18 s (16 k-points, spin-polarised) and 26 s (63 k-points) on 16 vCPUs (AMD EPYC).", "Our DFT code, r²SCAN single point (44 atoms, 16 k-points): 32 s on 4 vCPUs (AMD EPYC).", "Our DFT code, r²SCAN relaxation (44 atoms, 16 k-points, 9 steps): 31 s on 16 vCPUs (AMD EPYC).", "Our DFT code, r²SCAN single point with band energies, 2 runs (44 atoms, 16 k-points): 38 s (bands at 33 k-points) and 50 s (bands at 23 k-points) on 16 vCPUs (AMD EPYC).", "Our DFT code, r²SCAN+SOC single point with band energies (44 atoms, 16 k-points, bands at 13 k-points): 1.8 min on 16 vCPUs (AMD EPYC).", "Together these used 75 vCPU-minutes."]}}